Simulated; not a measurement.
{"formula": "Mg6IrGa2", "space_group": "P-62m", "property": "relaxed structure and formation energy", "method": {"name": "r²SCAN", "program": "dft", "known_error": "On alloys and other crystals with few anions or none in our tests, it missed measured formation enthalpies by 0.05 eV per atom and volumes by 1.5% on average. Its competing phases and elements may have used any of our builds. Put on one zero, their energies agreed within 0.13 meV per atom in nine of ten, but about one magnetic run in fifty ended in another state."}, "notes": ["The values with spin–orbit coupling rest on a further run, with no atom moved. All the others leave it out.", "The hull is built from a list of measured and predicted phases of these elements, in the same method. Most of those were relaxed by a learned potential and then loosely by DFT, which in a few left the potential's cell as it was.", "In our tests the cohesive energies of 22 transition metals missed by 0.4 eV per atom on average, and a compound carries its elements' errors in proportion.", "The states at the Fermi level are averaged over about 0.1 eV.", "A label such as Mg1 counts that element's sites, in the structure's order.", "The formation energy is relative to hcp Mg, fcc Ir and α-Ga.", "Our list of phases has no other structure of this formula, so none was compared."], "structure": {"cell": {"a": 7.807, "c": 3.187}, "sites": [["Mg", "3f", 0.3676, 0, 0], ["Mg", "3g", 0.7291, 0, 0.5], ["Ir", "1a", 0, 0, 0], ["Ga", "2d", "1/3", "2/3", 0.5]], "relaxed_in": "r²SCAN", "before_relaxation": {"source": "a guess, made by putting other elements into a known structure and scaling its cell", "space_group": "P-62m", "cell": {"a": 7.866, "c": 3.176}, "sites": [["Mg", "3f", 0.3503, 0, 0], ["Mg", "3g", 0.7418, 0, 0.5], ["Ir", "1a", 0, 0, 0], ["Ga", "2d", "1/3", "2/3", 0.5]]}}, "values": {"formation_energy_eV_per_atom": -0.248, "energy_above_hull_meV_per_atom": 36, "cohesive_energy_eV_per_atom": 2.81, "band_gap_eV": 0.0, "states_at_fermi_level_per_eV_per_atom": 0.26, "unenhanced_sommerfeld_coefficient_mJ_per_K2_per_mol_of_atoms": 0.62, "density_g_per_cm3": 4.71, "volume_Å3_per_atom": 18.69, "magnetic_order": "none", "formation_energy_with_spin_orbit_eV_per_atom": -0.241, "band_gap_with_spin_orbit_eV": 0.0, "states_at_fermi_level_with_spin_orbit_per_eV_per_atom": 0.27, "dimensions_of_bonding": 3, "is_polar": false, "nearest_neighbours_Å": {"Mg–Ir": 2.65, "Mg–Ga": 2.88}, "neighbours": {"Mg1": "1 Ir at 2.87 Å, 4 Ga at 2.95 Å and 8 Mg (4 at 3.03, 2 at 3.19 and 2 at 3.24 Å)", "Mg2": "2 Ir at 2.65 Å, 2 Ga at 2.88 Å and 8 Mg (4 at 3.03, 2 at 3.19 and 2 at 3.24 Å)", "Ir": "9 Mg (6 at 2.65 and 3 at 2.87 Å)", "Ga": "9 Mg (3 at 2.88 and 6 at 2.95 Å) and 2 Ga at 3.19 Å"}, "shortest_distances_of_other_pairs_Å": {"Ir–Ir": 3.19}, "lowest_mixture_of_other_formulas": [{"formula": "Mg5Ga2", "space_group": "Ibam", "share_of_atoms": 0.475, "formation_energy_eV_per_atom": -0.142, "structure_is_from": "the Materials Project"}, {"formula": "Mg2IrGa", "space_group": "P6_3/mmc", "share_of_atoms": 0.346, "formation_energy_eV_per_atom": -0.508, "structure_is_from": "Alexandria"}, {"formula": "Mg44Ir7", "space_group": "F-43m", "share_of_atoms": 0.179, "formation_energy_eV_per_atom": -0.228, "structure_is_from": "the Materials Project"}], "energy_above_that_mixture_meV_per_atom": 36}, "notes_on_the_results": {"notes": ["DFT reaches this structure both by itself and after a learned potential has taken the relaxation's first steps. No distortion of lower symmetry was looked for, except any that an order of spins or orbitals brings, so the crystal may be unstable against one.", "No moments survive from a start with parallel spins."]}, "run_times": {"relaxation_and_ground_state": ["The learned potential PET-MAD, first guess at the structure, which DFT may not use (9 atoms): 15 s on 4 vCPUs (AMD EPYC).", "r²SCAN single point, 5 runs (9 atoms): from 9 s (275 k-points, light settings) to 23 s (784 k-points) on 4 vCPUs (AMD EPYC), summing to 74 s.", "r²SCAN relaxation, 2 runs (9 atoms): 17 s (144 k-points, 5 steps) and 25 s (300 k-points, 6 steps) on 4 vCPUs (AMD EPYC).", "r²SCAN relaxation (9 atoms, 784 k-points, 5 steps): 14 s on 16 vCPUs (AMD EPYC).", "r²SCAN single point with band energies (9 atoms, 300 k-points, bands at 152 k-points): 10 s on 16 vCPUs (AMD EPYC).", "r²SCAN single point with density of states (9 atoms, 144 k-points, 1,152-point k-mesh for the density of states): 19 s on 4 vCPUs (AMD EPYC).", "r²SCAN+SOC single point with density of states (9 atoms, 144 k-points, 1,152-point k-mesh for the density of states): 17 s on 16 vCPUs (AMD EPYC).", "Together these used 21 vCPU-minutes."]}}